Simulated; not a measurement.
{"formula": "HgTe", "space_group": "Fm-3m", "property": "surface energy and work function", "of": {"face": "(1 0 0)", "termination": "HgTe, with HgTe at 3.02 Å beneath it as cut"}, "method": {"name": "r²SCAN+rVV10 on a slab", "program": "dft", "known_error": "In our r²SCAN tests, work functions were 0.2 eV too low on average and up to 0.7 (37 faces of 16 crystals), and five elements' mean surface energies within 21% of measurement; compounds' are untested."}, "notes": ["The surface stress is rough: in our test on one face of a metal, it went from 0.8 to 1.9 N/m with the mesh and the thickness.", "The cut breaks 10.9 Hg–Te (3.02 Å) bonds per nm², for the two new faces together.", "The slab is bare and stoichiometric. A learned potential (PET-OMat) chose its cut and starting positions, from which r²SCAN+rVV10 relaxed it. A reconstruction may have been missed, and no other thickness was tried.", "The values leave out spin–orbit coupling.", "The remaining notes are on the crystal's structure and ground state.", "A real form can lie above another if it is made at high pressure or temperature. DFT can also misrank two forms, as r²SCAN puts rutile above anatase, and hcp Co above bcc."], "caution": "Some of these results are doubtful; see the notes after them.", "structure": {"cell": {"a": 6.045}, "sites": [["Hg", "4a", 0, 0, 0], ["Te", "4b", 0.5, 0.5, 0.5]], "relaxed_in": "r²SCAN+rVV10", "starting_structure": "a calculated one from the Materials Project", "slab": {"atoms": 10, "thickness_A": 15.1, "surface_cell": {"a": 4.27, "b": 4.27, "gamma": 90.0}}}, "values": {"surface_energy_J_per_m2": 0.38, "work_function_eV": 5.02, "tensile_surface_stress_averaged_over_directions_N_per_m": 1.3, "outer_atoms_move_out_from_slab_middle_A": {"Hg": -0.06, "Te": 0.1}}, "measured": ["Measured on HgTe (F-43m): work function 5.9 eV."], "ground_state": {"method": "r²SCAN+rVV10", "program": "dft", "energy_above_hull_meV_per_atom": 94, "magnetic_order": "none"}, "notes_on_the_results": {"notes": ["The atoms of so soft a crystal can stay where the learned potential left them, with forces under the limit, so the outer atoms' moves are unsure.", "The remaining notes are on the crystal's structure and ground state.", "The crystal lies 94 meV per atom above another structure of this formula, a measured one (COD 1537778) in space group F-43m."]}, "run_times": {"this_property": ["The learned potential PET-OMat, first guess at the structure, which DFT may not use (2 atoms): 12 s on 4 vCPUs (AMD EPYC).", "The learned potential PET-OMat, screening and relaxations of candidate slabs, 4 runs (at most 112 atoms): from 62 s to 2.5 min (both of those: 1 face) on 16 vCPUs (AMD EPYC), summing to 6.8 min.", "r²SCAN+rVV10 relaxation in a fixed cell, 5 runs (cell with vacuum): from 9 s (10 atoms, 81 k-points, 4 steps) to 85 s (48 atoms, 18 k-points, 5 steps) on 16 vCPUs (AMD EPYC), summing to 3.5 min.", "r²SCAN+rVV10 single point, 5 runs: from 20 s (2 atoms, 3,888 k-points) to 72 s (48 atoms, 36 k-points, cell with vacuum) on 16 vCPUs (AMD EPYC), summing to 3.4 min.", "r²SCAN+rVV10 single point, 5 runs: from 26 s (10 atoms, 169 k-points, cell with vacuum) to 60 s (4 atoms, 1,953 k-points) on 4 vCPUs (AMD EPYC), summing to 3.5 min.", "Together these used 3.9 vCPU-hours.", "These runs were for 5 cuts of its faces together."]}}